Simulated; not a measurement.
{"formula": "LiMgIrO4", "space_group": "Imma", "property": "effective masses", "method": {"name": "r²SCAN without spin–orbit coupling or phonons, as the bare bands' conductivity masses, averaged over each edge's carriers at 300 K", "program": "The DFT code and BoltzTraP2 26.3.1"}, "notes": ["A carrier's mass is the harmonic mean over directions.", "The distance to the next band is the least at one k-point, among the states within 0.1 eV of the edge.", "Spin–orbit coupling on its heavy atoms can change the masses markedly.", "The moments are held in their order, which a real crystal may have lost at 300 K. Another order, even of nearly the same energy, can halve or double a heavy mass.", "Values are capped at 50 mₑ. A heavier mass is only rough, and the interpolation's noise can make it far too light.", "The remaining notes are on the crystal's structure and ground state.", "With spin–orbit coupling a gap in r²SCAN is usually too narrow, so it needn't be nearer the real one than the gap without.", "The magnetic orders were compared without spin–orbit coupling, which is strong on Ir, and can change which is lowest.", "r²SCAN can choose the wrong magnetic order, or give one to a crystal that really has none."], "caution": "Some of these results are doubtful; see the notes after them.", "structure": {"cell": {"a": 5.998, "b": 6.164, "c": 8.308}, "sites": [["Li", "4e", 0, 0.25, 0.6379], ["Mg", "4c", 0.25, 0.25, 0.25], ["Ir", "4a", 0, 0, 0], ["O", "8h", 0, 0.0207, 0.2288], ["O", "8i", 0.217, 0.25, 1.0004]], "relaxed_in": "r²SCAN", "starting_structure": "a calculated one, made by putting other elements into a structure from the Materials Project or the Crystallography Open Database and relaxing it with the learned potential PET-OMat"}, "values": {"electron_mass_mₑ": 8.3, "electron_masses_by_direction_mₑ": {"along b": 3.8, "along a": 12, "along c": "over 50"}, "electron_density_of_states_mass_mₑ": 7.0, "effective_density_of_conduction_states_at_300_K_per_cm3": 4.7e+20, "distance_to_the_next_conduction_band_of_its_spin_eV": 0.1, "hole_mass_mₑ": 1.6, "hole_masses_by_direction_mₑ": {"along b": 0.62, "along a": 3.3, "along c": "over 50"}, "hole_density_of_states_mass_mₑ": 5.4, "effective_density_of_valence_states_at_300_K_per_cm3": 3.1e+20, "distance_to_the_next_valence_band_of_its_spin_eV": 0.0}, "ground_state": {"method": "r²SCAN", "program": "dft", "energy_above_hull_meV_per_atom": 22, "magnetic_order": "antiferromagnetic"}, "notes_on_the_results": {"notes": ["Electrons: 3.80 mₑ along b, 12.1 along a and 70 along c, with a harmonic mean of 8.33. Their density-of-states mass, with all bands and valleys, is 7.04 mₑ. At the edge's own wavevector, the next band of its spin lies 0.28 eV higher. Among the states within 0.1 eV of the edge, that vertical distance falls to about 0.10 eV.", "Holes: 0.62 mₑ along b, 3.33 along a and over 120 along c, with a harmonic mean of 1.56. Their density-of-states mass, with all bands and valleys, is 5.40 mₑ. Two bands of one spin meet at the edge, to within 5 meV.", "The gap of these bands, 0.72 eV, is well under HSE06's, 1.95, so their edges may be other states than the real ones, or have other shapes.", "The magnetic cell is twice as large as the crystal's primitive cell. That folds the bands, so the next band can be the same one, brought from another wavevector.", "The remaining notes are on the crystal's structure and ground state.", "Without a U, the gap in r²SCAN of a compound with moments on an open d shell can be several times too narrow.", "By the formula's charges, its Ir has four 5d electrons, and in an octahedron spin–orbit coupling usually leaves such an ion with no moment (J = 0). So the real crystal may well have no moments on Ir, and no order of them. In our tests K₂OsBr₆ and Ba₂YIrO₆ kept their moments even with the coupling, though both are really non-magnetic (Warzanowski et al., doi:10.1103/PhysRevB.108.125120, 2023; and Hammerath et al., arXiv:1707.06027, 2017)."], "on_the_method": {"known_error": "We have no test on magnets or on bands as narrow as its electrons', whose masses depend strongly on the functional, and whose real carriers often hop as small polarons."}}, "run_times": {"this_property": ["r²SCAN single point with band energies, 7 runs (28 atoms, 144 k-points, spin-polarised): from 11 s (bands at 1 k-point) to 52 s (bands at 320 k-points) on 16 vCPUs (AMD EPYC), summing to 4.5 min.", "BoltzTraP2, band interpolation and Boltzmann transport (28 atoms, 20 bands, 696 irreducible k-points): 31 s on 4 vCPUs (AMD EPYC).", "Together these used 74 vCPU-minutes."]}}